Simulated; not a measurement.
{"layers_of": "I", "formula": "I", "series": "Only the coverage changes.", "face": "tetragonal WSi₂(112)", "about": "Part of a network of reactions for the thermal atomic layer deposition of WSi2 on itself. The slab was cut from the crystal at rev-vdW-DF2's lattice (a = 3.226, c = 7.858 Å), and is 8.4 Å thick, with its lowest 57% of atoms held and Si outermost. In rev-vdW-DF2 it had the lowest surface energy of 19 endings of 9 low-index faces that aren't polar, each in its smallest cell, at chemical potentials midway between those of the film's equilibria with its two neighbouring solids. In rev-vdW-DF2's tests of this slab with Cl, CO and an adatom, a finer k-mesh than the energies' moved an energy of adsorption by up to 0.005 eV (0.3%), a wider cell (where the site was the same) by 0.04 eV (2.4%), and more held layers by 0.09 eV (5.5%), where the percentages are of those energies' mean size. Its outer atoms shift off their symmetric places, in patterns that lie within 0.02 eV a cell of one another. The film is taken to be this form of the crystal, though it may grow in another, or be amorphous.", "method": "Plane-wave PAW DFT in our DFT code. rev-vdW-DF2 made the structures and vibrations, from starts that learned potentials proposed, and r²SCAN+rVV10, optB88-vdW and RPBE are single points on those structures. optB88-vdW is close kin to rev-vdW-DF2, so their agreement shows little. RPBE has no dispersion, so it binds large fragments too weakly, to the slab and to each other. A star marks what is adsorbed. Energies are electronic, with no zero-point energy unless they say so. PET-MAD ran with D3 dispersion. The slab is W24Si60, with its lowest 48 atoms held, in a cell of 1.24 nm² by 25 Å, with a dipole correction. Its k-mesh is 2×2 shifted for structures and 3×3 for energies, which are extrapolated from a Gaussian smearing of 0.2 eV. Each energy had a search for lower electronic states. rev-vdW-DF2's also tested for a magnet, and the other methods have spin only where it found one. Each layer is the lowest that was found with every copy whole and touching the slab, and with no atom of the slab over about 1.8 Å from its site. It has to repeat with the cell, so an order that doesn't fit is missed. Copies may not come within bonding distance, of about 1.25 single bonds, except by metal, Si or B atoms, or as bare P. Nothing here tests a layer against breaking up, or against a compound of the film.", "known_errors": ["Against 9 binding energies of H, O and small molecules on Ru, Rh and Ir, derived from measurements, the mean absolute error was 0.33 eV (29% of the mean size) in rev-vdW-DF2, 0.49 (43%) in r²SCAN+rVV10, 0.33 (29%) in optB88-vdW and 0.29 (25%) in RPBE. In rev-vdW-DF2, all of them were too strong. RPBE's error is mostly that of NH₃ and two alkanes, which it binds too weakly or not at all. In rev-vdW-DF2, 7 differences between them of over 0.2 eV (0.61 on average) were 25% off, and 100% had the right sign. So rev-vdW-DF2 missed our pass mark (0.2 eV and 25%, with differences under 50% off and 85% right in sign). Trends between faces are barely tested. No measured case had a halogen, a precursor or a large ligand, or was on Mo or a compound.", "Against the 7 densest layers seen in vacuum on Ru and Rh, the mean absolute error was 0.10 of a layer (17% of the mean size) in rev-vdW-DF2, 0.14 (23%) in r²SCAN+rVV10, 0.10 (17%) in optB88-vdW and 0.08 (14%) in RPBE. Ours end where one more molecule binds by under 30 kT, partly at assumed temperatures, and Cl's and Br's were 56% and 31% too dense in rev-vdW-DF2, though slow sticking may limit the measured ones. Against 2 measured falls of binding with coverage on Ru, the mean absolute error was 0.18 eV (41% of the mean size) in rev-vdW-DF2, 0.15 (34%) in r²SCAN+rVV10, 0.18 (40%) in optB88-vdW and 0.07 (16%) in RPBE. So rev-vdW-DF2 met our pass mark (20% in the layers, and 0.2 eV and 50% in the falls). No measured case was of a large ligand, or on Mo or a compound.", "For 42 random fragments and faces, a search twice as long from another seed differed by 0.010 eV a copy on average over 216 counts (4% of their mean change with coverage), and 0.24 at worst, where no atom of the slab had moved by over 0.8 Å. Where one had, it was 0.037 eV a copy on average over 69 counts (11% of their mean change with coverage), and 0.23 at worst.", "In 54 random cases with no spin in the narrower cells, VASP's r²SCAN+rVV10 gave the changes in a copy's mean energy with coverage within 0.011 eV of this program's on average (2.4% of their mean size), and 0.05 eV at worst."], "search": "At each count the learned potential PET-MAD began 64 to 80 relaxations, of ordered and random arrangements and of changes to the lowest. Another learned potential also ranked the lowest, with short anneals. DFT relaxed up to 4 of each count, and a lower one may exist.", "reaction": "½ I2(g) → I*", "how_to_read": "A further copy's energy is the mean for those added since the row before. Structures have z from the clean slab's highest atom. Only the last listed copy vibrates, with everything else still, and it needn't be a typical one.", "clean_face_in_rev-vdW-DF2": {"sides_Å": [[12.88, 0.0], [-3.26, 9.66]], "repeats_of_its_smallest_cell": 6, "work_function_eV": 4.63, "highest_atoms_Å": "Si 4.67 4.68 -1.62; Si 7.90 1.46 -1.62; Si 11.11 4.68 -1.62; Si 1.46 1.46 -1.62; Si 1.44 7.89 -1.62; Si 7.88 7.90 -1.62; W 7.12 3.92 -1.21; W 10.36 0.70 -1.21; W 0.68 3.92 -1.21; W 3.92 0.70 -1.21; W 3.89 7.14 -1.21; W 10.33 7.14 -1.21; Si 6.29 6.27 -0.50; Si 9.53 3.05 -0.50; Si -0.15 6.27 -0.50; Si 3.09 3.05 -0.50; Si 3.06 9.49 -0.50; Si 9.50 9.49 -0.50; Si 5.70 2.22 0.00; Si 5.67 8.66 0.00; Si 12.14 2.22 0.00; Si -0.76 8.66 0.00; Si 2.47 5.44 0.00; Si 8.91 5.44 0.00"}, "layers": [{"copies": 1, "per_nm²": 0.8, "each_further_copy_eV": {"rev-vdW-DF2": -1.63, "r²SCAN+rVV10": -1.8, "optB88-vdW": -1.66, "RPBE": -1.35, "range": "0.45 eV, 28% of their mean size (0.17 eV without RPBE)", "signs": "agree"}, "in_rev-vdW-DF2": {"copies_by_their_bonds": {"I to 1 Si": 1}, "bonds_to_the_slab_Å": {"I–Si": "2.51"}, "mean_bader_charge_e": -0.46, "work_function_eV": 4.84, "largest_move_of_a_slab_atom_Å": 0.09, "the_last_copy's_wavenumbers_cm-1": "27 32 133", "structure_Å": "I 2.39 11.92 2.59"}}, {"copies": 2, "per_nm²": 1.6, "each_further_copy_eV": {"rev-vdW-DF2": -1.62, "r²SCAN+rVV10": -1.76, "optB88-vdW": -1.65, "RPBE": -1.32, "range": "0.44 eV, 28% of their mean size (0.14 eV without RPBE)", "signs": "agree"}, "mean_of_all_copies_eV": {"rev-vdW-DF2": -1.63, "r²SCAN+rVV10": -1.78, "optB88-vdW": -1.66, "RPBE": -1.33}, "in_rev-vdW-DF2": {"copies_by_their_bonds": {"I to 1 Si": 2}, "bonds_to_the_slab_Å": {"I–Si": "2.50"}, "to_the_nearest_other_copy_Å": "4.65", "mean_bader_charge_e": -0.45, "work_function_eV": 4.98, "largest_move_of_a_slab_atom_Å": 0.1, "the_last_copy's_wavenumbers_cm-1": "30 32 135", "structure_Å": "I 8.90 5.44 2.59; I 5.60 8.72 2.59"}}, {"copies": 4, "per_nm²": 3.2, "each_further_copy_eV": {"rev-vdW-DF2": -1.55, "r²SCAN+rVV10": -1.66, "optB88-vdW": -1.59, "RPBE": -1.23, "range": "0.43 eV, 29% of their mean size (0.11 eV without RPBE)", "signs": "agree"}, "mean_of_all_copies_eV": {"rev-vdW-DF2": -1.59, "r²SCAN+rVV10": -1.72, "optB88-vdW": -1.62, "RPBE": -1.28}, "in_rev-vdW-DF2": {"copies_by_their_bonds": {"I to 1 Si": 4}, "bonds_to_the_slab_Å": {"I–Si": "2.50"}, "to_the_nearest_other_copy_Å": "4.62", "mean_bader_charge_e": -0.43, "work_function_eV": 5.2, "largest_move_of_a_slab_atom_Å": 0.13, "the_last_copy's_wavenumbers_cm-1": "29 34 136", "structure_Å": "I -0.83 2.37 2.58; I -0.81 8.66 2.60; I 5.63 8.66 2.60; I 5.61 2.37 2.58"}}, {"copies": 6, "per_nm²": 4.8, "each_further_copy_eV": {"rev-vdW-DF2": -1.47, "r²SCAN+rVV10": -1.55, "optB88-vdW": -1.52, "RPBE": -1.04, "range": "0.51 eV, 37% of their mean size (0.08 eV without RPBE)", "signs": "agree"}, "mean_of_all_copies_eV": {"rev-vdW-DF2": -1.55, "r²SCAN+rVV10": -1.66, "optB88-vdW": -1.59, "RPBE": -1.2}, "in_rev-vdW-DF2": {"copies_by_their_bonds": {"I to 1 Si": 6}, "bonds_to_the_slab_Å": {"I–Si": "2.49"}, "to_the_nearest_other_copy_Å": "4.54", "mean_bader_charge_e": -0.42, "work_function_eV": 5.3, "largest_move_of_a_slab_atom_Å": 0.22, "the_last_copy's_wavenumbers_cm-1": "33 37 137", "structure_Å": "I 8.76 5.57 2.59; I 5.56 2.36 2.59; I -0.90 8.79 2.59; I 12.00 2.36 2.59; I 5.54 8.79 2.59; I 2.33 5.57 2.59"}}, {"copies": 7, "per_nm²": 5.6, "mean_of_all_copies_eV": {"rev-vdW-DF2": -1.41, "r²SCAN+rVV10": -1.52, "optB88-vdW": -1.44, "RPBE": -0.98}, "in_rev-vdW-DF2": {"copies_by_their_bonds": {"I to 1 Si": 6, "I to 2 Si and 1 W": 1}, "bonds_to_the_slab_Å": {"I–Si": "2.48 to 3.07", "I–W": "2.93"}, "to_the_nearest_other_copy_Å": "3.76 to 4.21", "mean_bader_charge_e": -0.4, "work_function_eV": 5.13, "largest_move_of_a_slab_atom_Å": 1.38, "the_last_copy_is_bonded": "I to 2 Si and 1 W", "the_last_copy's_wavenumbers_cm-1": "65 88 131", "structure_Å": "I 5.36 8.88 2.61; I 8.24 5.81 2.60; I 11.27 2.89 2.54; I -1.43 10.70 2.74; I 5.67 2.40 2.59; I 2.38 5.49 2.62; I -1.29 7.03 1.40"}}, {"copies": 8, "per_nm²": 6.4, "mean_of_all_copies_eV": {"rev-vdW-DF2": -1.29, "r²SCAN+rVV10": -1.4, "optB88-vdW": -1.31, "RPBE": -0.8}, "in_rev-vdW-DF2": {"copies_by_their_bonds": {"I to 1 Si": 6, "I to 1 Si and 1 W": 2}, "bonds_to_the_slab_Å": {"I–Si": "2.50 to 2.58", "I–W": "2.89 to 2.90"}, "to_the_nearest_other_copy_Å": "3.54 to 4.19", "mean_bader_charge_e": -0.38, "work_function_eV": 5.05, "largest_move_of_a_slab_atom_Å": 0.91, "the_last_copy_is_bonded": "I to 1 Si and 1 W", "the_last_copy's_wavenumbers_cm-1": "79 106 143", "structure_Å": "I 0.01 1.83 2.56; I 2.42 5.37 2.59; I 9.82 6.44 1.61; I -0.35 8.51 2.60; I 9.11 2.64 2.70; I 5.27 1.86 2.61; I 5.43 8.47 2.63; I 6.45 5.00 1.47"}}, {"copies": 9, "per_nm²": 7.2, "mean_of_all_copies_eV": {"rev-vdW-DF2": -1.2, "r²SCAN+rVV10": -1.31, "optB88-vdW": -1.22, "RPBE": -0.66}, "in_rev-vdW-DF2": {"copies_by_their_bonds": {"I to 1 Si": 6, "I to 1 Si and 1 W": 2, "I to 2 Si and 1 W": 1}, "bonds_to_the_slab_Å": {"I–Si": "2.50 to 3.00", "I–W": "2.90 to 2.92"}, "to_the_nearest_other_copy_Å": "3.57 to 3.78", "mean_bader_charge_e": -0.37, "work_function_eV": 4.84, "largest_move_of_a_slab_atom_Å": 1.43, "the_last_copy_is_bonded": "I to 1 Si and 1 W", "the_last_copy's_wavenumbers_cm-1": "85 107 138", "structure_Å": "I 11.68 2.57 2.63; I 5.50 9.27 2.58; I 1.70 7.40 2.78; I 1.99 3.91 1.36; I 5.16 1.76 2.61; I 9.61 6.65 1.64; I -1.51 9.62 2.56; I 5.42 5.55 2.65; I 8.18 3.33 1.53"}}, {"copies": 10, "per_nm²": 8.0, "mean_of_all_copies_eV": {"rev-vdW-DF2": -1.08, "r²SCAN+rVV10": -1.19, "optB88-vdW": -1.1, "RPBE": -0.5}, "in_rev-vdW-DF2": {"copies_by_their_bonds": {"I to 1 Si": 6, "I to 1 Si and 1 W": 4}, "bonds_to_the_slab_Å": {"I–Si": "2.52 to 2.60", "I–W": "2.88 to 2.92"}, "to_the_nearest_other_copy_Å": "3.65 to 3.71", "mean_bader_charge_e": -0.35, "work_function_eV": 4.88, "largest_move_of_a_slab_atom_Å": 0.87, "the_last_copy_is_bonded": "I to 1 Si", "the_last_copy's_wavenumbers_cm-1": "62 79 129", "structure_Å": "I -0.19 3.45 1.52; I 9.25 5.28 2.66; I -0.39 7.56 2.49; I 2.86 9.32 2.73; I 6.25 3.45 1.52; I 2.81 5.28 2.66; I 9.30 9.32 2.73; I 9.51 1.54 1.56; I 3.07 1.54 1.56; I 6.05 7.57 2.49"}}, {"copies": 11, "per_nm²": 8.8, "mean_of_all_copies_eV": {"rev-vdW-DF2": -0.89, "r²SCAN+rVV10": -0.97, "optB88-vdW": -0.89, "RPBE": -0.29}, "in_rev-vdW-DF2": {"copies_by_their_bonds": {"I to 1 Si": 6, "I to 1 Si and 1 W": 3, "I to 2 Si and 1 W": 2}, "bonds_to_the_slab_Å": {"I–Si": "2.53 to 3.04", "I–W": "2.76 to 2.98"}, "to_the_nearest_other_copy_Å": "3.38 to 3.62", "mean_bader_charge_e": -0.32, "work_function_eV": 4.85, "largest_move_of_a_slab_atom_Å": 1.55, "the_last_copy_is_bonded": "I to 1 Si", "the_last_copy's_wavenumbers_cm-1": "65 90 96", "structure_Å": "I 2.64 1.29 1.45; I 9.61 6.48 1.54; I 12.50 0.31 3.19; I 2.80 4.78 2.72; I -0.26 3.44 1.27; I 5.89 1.67 2.71; I 6.06 8.34 2.70; I 6.40 4.85 1.52; I 9.37 2.66 2.72; I 2.84 7.91 1.44; I -0.30 7.76 2.76"}}, {"copies": 12, "per_nm²": 9.6, "mean_of_all_copies_eV": {"rev-vdW-DF2": -0.73, "r²SCAN+rVV10": -0.8, "optB88-vdW": -0.72, "RPBE": -0.11}, "in_rev-vdW-DF2": {"copies_by_their_bonds": {"I to 1 Si": 6, "I to 2 Si and 1 W": 4, "I to 1 Si and 1 W": 2}, "bonds_to_the_slab_Å": {"I–Si": "2.55 to 2.78", "I–W": "2.89 to 2.92"}, "to_the_nearest_other_copy_Å": "3.49 to 3.57", "mean_bader_charge_e": -0.32, "work_function_eV": 4.68, "largest_move_of_a_slab_atom_Å": 1.13, "the_last_copy_is_bonded": "I to 2 Si and 1 W", "the_last_copy's_wavenumbers_cm-1": "98 113 132", "structure_Å": "I 7.34 5.14 1.41; I 7.39 1.90 2.95; I 4.10 5.00 2.97; I 10.54 5.00 2.97; I 0.95 1.90 2.95; I -0.15 8.30 2.84; I 4.16 1.75 1.44; I 0.90 5.15 1.41; I 6.29 8.30 2.84; I 9.49 8.14 1.47; I 3.05 8.14 1.47; I 10.60 1.75 1.44"}}], "denser_layers": "With 13 copies PET-MAD's relaxations left no such layer: two copies came within bonding distance (31 starts); one of the slab's atoms left its site (1 start). DFT didn't try that count. So the last row is where the search ended, and a real layer may saturate before or after it.", "whether_the_methods_agree_on_further_copies": {"margin_eV": 0.05, "on_each_member's_sign": {"agree": 4, "disagree": 0}, "on_each_pair's_order": {"agree": 5, "disagree": 0, "too_close_to_tell": 1}}, "doubts": ["Some of these results are doubtful; see the notes after them."], "notes_on_the_results": {"doubts": ["With 7, 8, 9, 10, 11, 12 in the cell, atoms of the slab move by up to 1.6 Å, which the listed structures don't show. So those energies include a lifting of atoms or a rebuilding of the face, which wasn't searched for itself. They can lie several eV a cell above the lowest, so no further copy's energy is listed between such a row and the next."]}, "run_times": ["a search for a fragment's layers with the learned potential PET-MAD (102 atoms): 2,948 s on 16 vCPUs (AMD EPYC).", "anneals by molecular dynamics, and relaxations with a learned potential, and not DFT, 10 runs (85 to 96 atoms): 83 to 148 s each on one shared H100.", "relaxations with a learned potential, and not DFT, 10 runs (85 to 96 atoms): 1 to 2 s each on one shared H100.", "rev-vdW-DF2 relaxation of a slab in our DFT code, 34 runs (84 to 96 atoms): 26 to 228 s each on 16 vCPUs (AMD EPYC).", "rev-vdW-DF2 single point on a slab in our DFT code, with a search for lower electronic states, 12 runs (84 to 96 atoms): 16 to 448 s each on 16 vCPUs (AMD EPYC).", "r²SCAN+rVV10 single point on a slab in our DFT code, with a search for lower electronic states, 11 runs (84 to 96 atoms): 82 to 274 s each on 16 vCPUs (AMD EPYC, Intel Xeon).", "optB88-vdW single point on a slab in our DFT code, with a search for lower electronic states, 11 runs (84 to 96 atoms): 29 to 75 s each on 16 vCPUs (AMD EPYC).", "RPBE single point on a slab in our DFT code, with a search for lower electronic states, 11 runs (84 to 96 atoms): 19 to 57 s each on 16 vCPUs (AMD EPYC, Intel Xeon).", "rev-vdW-DF2 force constants of an adsorbate by finite differences in our DFT code, 10 runs (85 to 96 atoms): 101 to 163 s each on 16 vCPUs (AMD EPYC)."]}